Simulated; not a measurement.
{"formula": "Ba3(PO4)2", "space_group": "R-3m", "property": "point defect", "of": {"defect": "Cl on O's site", "site": ["O", "6c", 0, 0, 0.3345]}, "method": {"name": "HSE06 supercell at one k-point, with the atoms held where r²SCAN left them after a search in PBEsol, and corrected for its size", "program": "VASP 6.6.1, with our DFT code for the band gap and the permittivities, and pydefect 0.10.1 for the correction", "known_error": "Twenty donors' levels were 0.13 eV from measured ones on average, but the eight deeper than 0.1 eV were 0.3 off and the worst 1.2."}, "notes": ["Charges from +1 to −1 were calculated, in a supercell of 52 atoms whose images lie 9.6 Å apart. There, at one mean-value k-point, away from Γ, VASP relaxed twelve defect structures with PBEsol, and then, with r²SCAN, the best at each charge that the defect held. A relaxation stops, often at its first step in the second functional, once it is predicted to gain under 4 meV more in the first or 8 meV in the second, and that gain is counted. One that runs out of steps may have up to 50 meV left. The size correction (after Kumagai and Oba) uses a static permittivity of 9.8 to 15.7 by axis. Of two sites it is on the one that is lowest at a charge of +1, by 0.46 eV in PBEsol. Its other charges were started only there, and on another site its levels may differ.", "Only the nearest neighbours are listed, so longer bonds may be left out.", "The remaining notes are on the crystal's structure and ground state.", "The gap in r²SCAN is typically 20 to 30% too narrow, by our tests."], "caution": "Some of these results are doubtful; see the notes after them.", "values": {"host_band_gap_eV": 7.0, "stable_charges": [1, -1], "transition_levels": [{"charges": "+1/-1", "above_valence_band_eV": 4.58, "below_conduction_band_eV": 2.42}]}, "structure": {"cell": {"a": 5.613, "c": 21.063}, "sites": [["Ba", "3a", 0, 0, 0], ["Ba", "6c", 0, 0, 0.2088], ["P", "6c", 0, 0, 0.4075], ["O", "6c", 0, 0, 0.3345], ["O", "18h", 0.1501, 0.8499, 0.5674]], "relaxed_in": "r²SCAN", "starting_structure": "a measured one from the Crystallography Open Database"}, "ground_state": {"method": "r²SCAN", "program": "our DFT code", "energy_above_hull_meV_per_atom": 0, "magnetic_order": "none"}, "notes_on_the_results": {"notes": ["VASP then ran HSE06 on three of the defect's structures and on the perfect cell, with the atoms held. Those are the states that were stable in r²SCAN or might become so, and the hybrid hasn't tested any other charge. The valence-band top is the perfect cell's highest level, moved by r²SCAN's step from its k-point to the true top, and the gap of 7.0 eV is HSE06's by our DFT code.", "As the Fermi level rises through the gap, the defect's charge goes from +1 to −1. (+1/−1) lies 4.58 eV above the valence-band top and 2.42 eV below the conduction-band bottom. It takes more than one electron at once (negative U), and there the charge 0 lies 0.11 eV higher.", "Counting from the valence-band top, the study from r²SCAN's energies, in the same gap, has (+1/−1) at 4.58 eV.", "At a charge of +1, it has 1 P at 2.07 Å and 1 Ba at 2.87 Å, where O had 1 P at 1.54 Å and 1 Ba at 2.65 Å. At a charge of −1, it has 4 Ba at 2.81 to 3.17 Å, 6 O at 2.94 to 3.25 Å and 1 P at 3.09 Å, where O had 1 P at 1.54 Å, 6 O at 2.53 to 3.24 Å and 4 Ba at 2.65 to 3.24 Å, and one P atom has moved 1.4 Å away from the defect's site.", "HSE06 often makes so wide a gap too narrow, by a few tenths of an eV or, in the widest, by over 2 eV, so levels may lie further from one edge or both than is given, and one just inside the true gap may be missed."]}, "run_times": {"this_property": ["Our DFT code, r²SCAN single point (13 atoms, 4×4×4 k-mesh): 9 s on 4 vCPUs (AMD EPYC).", "Our DFT code, HSE06 single point with band energies (13 atoms, 36 k-points, bands at 4 k-points): 43 s on 16 vCPUs (AMD EPYC).", "Our DFT code, r²SCAN single point with band energies (13 atoms, 108 k-points, bands at 4 k-points): 7 s on 4 vCPUs (AMD EPYC).", "Our DFT code, r²SCAN DFPT Γ-point phonons, permittivity and Born charges with their ground state (13 atoms, 4×4×4 k-mesh, further k-points of its own for the field's response): 19 s on 16 vCPUs (AMD EPYC).", "pydefect, finite-size charge corrections, 13 runs: 2 to 3 s each on 4 vCPUs (AMD EPYC), summing to 33 s.", "Its runs, timed or not, include those on the perfect crystal, and the semilocal search for the defect's structures."]}}